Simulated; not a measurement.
{"formula": "NiGaAtO6", "space_group": "P-31c", "property": "magnetic ordering temperature, exchange couplings and magnons", "method": {"name": "r²SCAN+U (U = 2.4 eV on Ni) fit to collinear orders' energies, with a classical Monte Carlo", "program": "The DFT code and UppASD 6.0.2", "known_error": "On oxides and fluorides with a U it was mostly too low, and came within a quarter of the measured ordering temperature for 7 of 9 in our first test but only 1 of 11 in a second, where it gave 0.1 to 2 times the measured one, and it was far too high for a ferromagnetic iodide."}, "notes": ["These values belong to the calculated collinear order, which may well not be the real one, and another order would have others.", "The couplings are from the energies of collinear orders, with the relaxed crystal held. 11 runs were made, in cells of up to 36 atoms. The k-meshes have 48 to 144 points.", "The model leaves out anisotropy, which can hold a collinear order against a small gain.", "The Curie–Weiss temperature is much rougher than an ordering temperature, and can have the wrong sign where couplings compete.", "A coupling's neighbours are the number of such pairs that an atom of its first site has, on average.", "With the same couplings, quantum spins S would have mean-field and Curie–Weiss temperatures (S + 1)/S times as large as these classical ones.", "With a U the couplings and magnons may still be too strong. Classical spins order too low, which can hide that in the temperature.", "The values leave out spin–orbit coupling.", "The remaining notes are on the crystal's structure and ground state.", "Nearly all the compounds of At from which the hull is built are copies of like elements' compounds, so a missing competing phase is likelier than usual.", "Spin–orbit coupling, left out unless a result names it, is strong in At. In our r²SCAN tests it raised four astatides' formation energies by 0.2 eV per At atom, lowered KAtF₄'s by as much, and narrowed the astatides' gaps by up to 0.9 eV.", "In our tests on oxides of divalent Mn or Ni, the gap in r²SCAN with a U was mostly too narrow, by up to 1.8 eV.", "r²SCAN+U can choose the wrong magnetic order, or give one to a crystal that really has none."], "caution": "Some of these results are doubtful; see the notes after them.", "structure": {"cell": {"a": 5.131, "c": 8.904}, "sites": [["Ni", "2b", 0, 0, 0], ["Ga", "2c", "1/3", "2/3", 0.25], ["At", "2d", "2/3", "1/3", 0.25], ["O", "12i", -0.0033, 0.3453, 0.6291]], "relaxed_in": "r²SCAN+U (U = 2.4 eV on Ni)", "starting_structure": "a guess, made by putting other elements into another crystal's structure, with its cell estimated from like compounds, by learned potentials and a fit to DFT's volumes"}, "values": {"neel_temperature_K": null, "mean_field_temperature_K": null, "curie_weiss_temperature_K": -30, "model_keeps_the_order": false, "magnon_bandwidth_meV": null, "mean_spins_with_what_they_induce_μB": {"Ni": 2.0}, "chief_couplings": [{"pair": "Ni–Ni", "distance_Å": 4.45, "neighbours": 2, "spins": "opposed", "J_meV": 0.41}, {"pair": "Ni–Ni", "distance_Å": 5.13, "neighbours": 6, "spins": "parallel", "J_meV": 0.05}, {"pair": "Ni–Ni", "distance_Å": 6.79, "neighbours": 6, "spins": "opposed", "J_meV": -1.46}]}, "ground_state": {"method": "r²SCAN+U", "program": "dft", "energy_above_hull_meV_per_atom": 175, "magnetic_order": "antiferromagnetic"}, "notes_on_the_results": {"notes": ["They are fitted to E = −Σ J e·e over pairs of unit vectors, so a positive J favours parallel spins. There are 4 couplings, out to 8.9 Å, which take in those of longer bonds. Of the couplings, 1 is too small to tell from none, and taken as none. The fit has no separate term for 2 bonds within that reach, the shortest at 6.79 Å, so their couplings are either missing or taken in by others. The fit misses the energies by 0.05 meV per spin, where those energies span 7.9 meV per spin.", "All of one atom's couplings add up to: Ni +8.19 meV. In such a sum each counts as positive where it favours this order. In the model, parallel spins lie 7.9 meV per spin above this order, with the structure held.", "Cooled in UppASD, the model ends in a spiral or canted state, 0.42 meV per spin below this order. That gain is 9.4% of the cooled state's energy. In that state the Ni–Ni pairs at 4.45 Å that are opposed in this order have a mean cosine of +0.59, and the Ni–Ni pairs at 5.13 Å that are parallel in this order have a mean cosine of −0.50.", "In a classical Monte Carlo (UppASD) the cooled state orders at 26 K, against 35 K in mean field. Since that state isn't the collinear order that was calculated, neither of its temperatures is given as a value."]}, "run_times": {"this_property": ["r²SCAN+U single point, 10 runs (spin-polarised): from 20 s (36 atoms, 75 k-points) to 2.2 min (36 atoms, 48 k-points) on 16 vCPUs, summing to 10 min.", "r²SCAN+U single point (18 atoms, 144 k-points, spin-polarised): 98 s on 4 vCPUs (Intel Xeon).", "UppASD, classical Heisenberg Monte Carlo temperature scan with the model's ground state (2 spins and 14 couplings per cell, supercells of some thousands of spins): 27 s on 16 vCPUs (AMD EPYC).", "Together these used 3.0 vCPU-hours."]}}